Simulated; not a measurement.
{"material": "amorphous Si₄₁C₂₅B₂₃H₁₁ at 2.275 g/cm³", "family": "covalent amorphous films", "design": {"base": "Si", "second": "B", "second_percent": 23, "third": "C", "third_percent": 25, "fourth": "H", "fourth_percent": 11, "packing": 94}, "nominal_atomic_percent": {"B": 23.0, "C": 25.0, "H": 11.0, "Si": 41.0}, "method": "One cell of this glass, which learned potentials quenched from the melt and DFT then relaxed. One cell's values scatter about the glass's. Springs hindered gas molecules from forming while it was hot, and where there is Si they also hinder any O from bonding to C or H. The density is an input. So fast a quench leaves far more dangling bonds than a real film has, and the composition may really crystallise or unmix. VASP then calculated the cells in r²SCAN+rVV10 at one k-point, without spin. A cell counts as relaxed if no force is over 0.15 eV/Å. A learned potential proposes how the ions follow a strain or a field, and directions in which it slides are pinned. That can leave one cell's modulus a fifth too high. The moduli are Voigt's averages, an upper bound. Neighbours are counted within 0.4 Å of the sum of their covalent radii but not across four-membered rings, and their means are over the atoms other than hydrogen. The mean bond length averages each kind of bond's median, and leaves out bonds to hydrogen. The formation energy is from the elements' crystals and molecules, whose runs had their own cutoff and k-meshes, with no correction. The electrons' responses are plain r²SCAN's. The spectrum is of independent electrons on a finer mesh, with the empty bands raised by HSE06's shift. The index is at 633 nm, from ε∞ in a finite field, with that spectrum's dispersion. A defect's absorption can pull a cell's index below √ε∞.", "check_against_measurements": {"summary": "Against measurements on deposited films, at their measured densities, this method's mean error, and its root-mean-square error in a change, were: Young's modulus 15% high and 31% (9 cases, and 4 with no value); index 31% high and 76% (10 cases, and 7 with no value); dielectric constant κ 4% low and 23% (13 cases, and 1 with no value). Over amorphous materials of all sorts, they were 1% high and 2% for 50 bond lengths, and 1% high and 13% for 53 coordination numbers. The index did no better than predicting no change. No formation energy or thermal conductivity was compared.", "properties": {"Young's modulus": {"bar": "missed, with an error in a change of 31%, against a bar of 22% and 143% for predicting no change", "least_change_taken_as_resolved": "37%"}, "dielectric constant κ": {"bar": "missed, with an error in a change of 23%, against a bar of 15% and 40% for predicting no change", "least_change_taken_as_resolved": "27%"}, "mean bond length": {"bar": "missed, with an error in a change of 2.7% among films, against a bar of 2% and 22% for predicting no change", "least_change_taken_as_resolved": "4%"}, "mean coordination number": {"bar": "missed, with an error in a change of 13% (15% among films), against a bar of 10% and 69% for predicting no change", "least_change_taken_as_resolved": "17%"}}, "failed": {"refractive index": "an error in a change of 76%, against a bar of 3.5% and 18% for predicting no change"}}, "atoms_in_the_cell": {"B": 24, "C": 26, "H": 12, "Si": 43}, "density_g_per_cm3": 2.275, "youngs_modulus_gpa": 151.573, "mean_coordination": 3.796, "mean_bond_length_angstrom": 1.949, "formation_energy_ev_per_atom": 0.268, "pressure_gpa": -3.449, "bulk_modulus_gpa": 92.875, "shear_modulus_gpa": 61.716, "failures": [], "structure_from_the_learned_potential": {"cubic_cell_side_angstrom": 10.935, "positions_angstrom": {"B": [[1.024, 2.332, 8.204], [5.596, 0.891, 2.015], [5.539, 2.654, 4.076], [7.844, 7.594, 3.988], [1.241, 10.238, 9.61], [3.104, 5.903, 9.686], [6.577, 1.718, 9.438], [0.575, 6.62, 5.654], [6.306, 2.026, 7.544], [9.405, 6.378, 0.537], [5.426, 4.477, 9.692], [7.272, 8.824, 1.607], [6.182, 9.595, 10.235], [8.1, 6.449, 2.605], [4.767, 0.641, 0.472], [7.857, 4.281, 10.848], [1.779, 10.071, 1.357], [2.214, 0.156, 8.492], [1.696, 4.711, 0.477], [5.47, 10.352, 2.893], [6.692, 3.36, 10.053], [9.825, 7.833, 2.121], [0.079, 7.38, 3.318], [7.291, 5.71, 7.29]], "C": [[5.718, 6.409, 7.241], [1.286, 0.003, 0.133], [5.262, 1.432, 8.562], [7.423, 9.624, 0.266], [8.923, 8.389, 8.825], [6.118, 9.195, 8.702], [4.692, 10.204, 10.583], [10.115, 7.768, 0.553], [8.254, 5.303, 6.009], [0.997, 8.678, 9.281], [10.633, 7.682, 6.361], [3.206, 10.069, 7.756], [1.071, 3.243, 0.396], [2.127, 8.547, 1.073], [8.954, 3.544, 0.772], [2.278, 1.725, 8.811], [10.788, 6.192, 4.353], [2.058, 10.721, 2.817], [8.238, 5.839, 10.573], [3.784, 7.384, 9.616], [4.016, 4.572, 9.044], [3.929, 2.006, 0.175], [1.611, 5.855, 10.318], [8.326, 8.076, 2.5], [5.466, 2.303, 2.662], [5.946, 4.33, 0.22]], "H": [[5.494, 5.564, 3.589], [8.921, 1.655, 2.711], [2.386, 7.474, 7.29], [2.983, 0.374, 2.744], [9.355, 10.675, 3.256], [7.601, 5.022, 5.169], [8.607, 3.608, 8.216], [0.849, 2.94, 1.432], [1.284, 0.517, 3.071], [6.588, 0.087, 2.502], [7.068, 6.031, 2.072], [3.123, 6.418, 2.444]], "Si": [[5.854, 6.989, 3.86], [2.631, 8.376, 8.438], [3.875, 8.567, 0.296], [5.705, 10.45, 4.896], [7.105, 3.853, 8.167], [9.222, 6.739, 5.245], [6.443, 6.24, 0.026], [8.209, 0.863, 7.983], [2.236, 4.043, 4.167], [0.966, 7.64, 10.848], [10.765, 4.406, 3.904], [3.834, 9.594, 6.021], [4.868, 7.43, 5.917], [10.348, 3.498, 10.41], [2.255, 5.519, 6.025], [1.998, 7.694, 2.727], [4.335, 5.031, 7.175], [9.587, 3.879, 5.922], [9.546, 4.897, 1.97], [2.297, 9.462, 4.248], [5.346, 8.466, 2.146], [6.455, 1.64, 5.568], [7.627, 9.166, 5.36], [7.739, 9.41, 7.788], [4.262, 3.52, 5.283], [10.207, 1.571, 8.954], [2.077, 1.721, 10.762], [8.788, 1.637, 5.809], [2.937, 4.811, 2.081], [7.075, 0.65, 0.258], [0.144, 5.394, 9.101], [4.758, 10.546, 8.712], [9.149, 9.131, 10.557], [10.598, 7.911, 8.189], [9.405, 10.561, 4.734], [0.684, 4.091, 7.224], [8.878, 1.744, 1.236], [10.343, 0.24, 10.9], [5.515, 7.34, 8.892], [3.916, 2.549, 9.217], [0.122, 8.937, 4.949], [8.436, 6.526, 8.863], [4.698, 3.353, 1.33]]}}, "structure_relaxed_by_dft": {"cubic_cell_side_angstrom": 10.935, "positions_angstrom": {"B": [[1.023, 2.283, 8.161], [5.653, 0.907, 2.036], [5.522, 2.748, 4.052], [7.824, 7.515, 3.937], [1.21, 10.276, 9.594], [3.044, 5.929, 9.655], [6.33, 1.786, 9.832], [0.597, 6.625, 5.617], [6.493, 1.951, 7.656], [9.442, 6.367, 0.541], [5.233, 4.447, 9.768], [7.309, 8.742, 1.56], [6.194, 9.583, 10.256], [8.096, 6.394, 2.569], [4.749, 0.607, 0.521], [7.957, 4.263, 10.716], [1.788, 10.081, 1.367], [2.202, 0.192, 8.504], [1.661, 4.719, 0.481], [5.409, 10.358, 2.888], [6.565, 3.465, 10.152], [9.857, 7.765, 2.108], [0.083, 7.348, 3.284], [7.333, 5.649, 7.371]], "C": [[5.771, 6.436, 7.311], [1.311, 0.002, 0.149], [5.342, 1.428, 8.655], [7.441, 9.619, 0.271], [8.951, 8.408, 8.804], [6.136, 9.215, 8.712], [4.694, 10.181, 10.625], [10.12, 7.771, 0.538], [8.262, 5.264, 6.037], [0.986, 8.704, 9.257], [10.627, 7.715, 6.297], [3.221, 10.107, 7.804], [1.09, 3.246, 0.373], [2.119, 8.549, 1.09], [9.009, 3.501, 0.647], [2.298, 1.758, 8.81], [10.773, 6.162, 4.349], [2.071, 10.747, 2.819], [8.243, 5.864, 10.599], [3.746, 7.407, 9.622], [3.935, 4.644, 9.005], [3.921, 1.992, 0.22], [1.561, 5.871, 10.307], [8.338, 7.983, 2.433], [5.496, 2.352, 2.651], [5.72, 4.526, 0.27]], "H": [[5.427, 5.568, 3.72], [9.122, 1.738, 2.705], [2.417, 7.515, 7.27], [2.995, 0.41, 2.735], [9.258, 10.562, 3.04], [7.567, 4.986, 5.22], [8.724, 3.637, 8.372], [0.831, 2.913, 1.4], [1.287, 0.546, 3.067], [6.554, 0.098, 2.543], [7.054, 5.971, 1.996], [3.177, 6.357, 2.513]], "Si": [[5.837, 6.994, 3.887], [2.629, 8.407, 8.436], [3.834, 8.573, 0.287], [5.687, 10.494, 4.906], [7.21, 3.823, 8.269], [9.199, 6.686, 5.212], [6.484, 6.271, 0.125], [8.263, 0.826, 7.751], [2.154, 3.961, 4.181], [0.952, 7.658, 10.842], [10.704, 4.374, 3.879], [3.835, 9.636, 6.062], [5.149, 7.66, 6.0], [10.409, 3.412, 10.306], [2.202, 5.481, 6.014], [1.982, 7.724, 2.765], [4.294, 5.083, 7.162], [9.57, 3.811, 5.869], [9.563, 4.877, 1.874], [2.304, 9.501, 4.284], [5.333, 8.438, 2.149], [6.428, 1.694, 5.637], [7.598, 9.111, 5.304], [7.753, 9.404, 7.761], [4.249, 3.6, 5.242], [10.233, 1.452, 8.88], [2.088, 1.725, 10.771], [8.806, 1.573, 5.617], [2.852, 4.82, 2.122], [7.077, 0.618, 0.408], [0.094, 5.343, 9.059], [4.784, 10.551, 8.757], [9.164, 9.133, 10.554], [10.604, 8.05, 8.106], [9.35, 10.512, 4.53], [0.651, 4.034, 7.178], [8.948, 1.73, 1.231], [10.363, 0.22, 10.91], [5.507, 7.392, 8.971], [3.944, 2.527, 9.203], [0.119, 8.951, 4.869], [8.567, 6.509, 8.86], [4.648, 3.388, 1.35]]}}, "run_times": ["melt and quenches on learned NEPs in LAMMPS, and an anneal on PET-MAD-S 1.6, 6 runs (105 to 111 atoms): 5,521 to 6,223 s each on 4 vCPUs (AMD EPYC).", "r²SCAN+rVV10 relaxation in VASP, 6 runs (105 to 111 atoms): 576 to 1,477 s each on 16 vCPUs (AMD EPYC, Intel Xeon).", "r²SCAN response to a field in VASP, with no result, 2 runs: 66 to 1,960 s each on 16 vCPUs (AMD EPYC, Intel Xeon).", "r²SCAN+rVV10 elastic constants in VASP, 6 runs (105 to 111 atoms): 610 to 1,596 s each on 16 vCPUs (AMD EPYC, Intel Xeon).", "HSE06 levels in VASP, 4 runs (107 to 110 atoms): 61 to 117 s each on 16 vCPUs (AMD EPYC).", "r²SCAN optical spectrum in VASP, 4 runs (107 to 110 atoms): 255 to 854 s each on 16 vCPUs (AMD EPYC, Intel Xeon).", "r²SCAN response to a field in VASP, 2 runs (107 atoms): 747 to 889 s each on 16 vCPUs (AMD EPYC).", "r²SCAN+rVV10 force constants in VASP, 2 runs (107 atoms): 607 to 961 s each on 16 vCPUs (AMD EPYC)."]}